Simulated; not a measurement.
{"title": "On MnCl₂(10-14), one Mn atom takes 1 CNCH₃", "sort": "ligand addition", "process": "A model of a step in thermal atomic layer etching. Materials and reagents are varied systematically, so this pair needn't be a known or workable etch.", "surface": "MnCl₂(10-14). The reacting atom is one of the top Mn atoms, chosen for its low coordination. It starts with 5 Cl as neighbours, of which no Cl is terminal.", "notation": "Each energy is that of its equation's right side less the left, so it's negative where energy is released. What isn't in square brackets is a gas.", "series": [{"series": "On chlorides, heavier halides and chlorinated surfaces, a metal atom takes 1 CNCH₃", "what_changes": "the surface", "here": "MnCl₂(10-14)"}, {"series": "On the (10-14) face of a dichloride of the CdCl₂ type, a metal atom takes 1 CNCH₃", "what_changes": "the compound", "here": "MnCl₂"}, {"series": "On MnCl₂(10-14), one Mn atom takes 1 of a neutral base", "what_changes": "the ligand", "here": "CNCH₃"}, {"series": "On MnCl₂(10-14), one Mn atom takes one CNCH₃ after another", "what_changes": "their number", "here": 1}], "method": {"slab": "The slab was cut from the crystal, at r²SCAN+rVV10's lattice, as a stoichiometric and nonpolar one whose ending the learned potential PET-MAD chose. Both its sides were relaxed in r²SCAN+rVV10 before its lowest atoms were held. Its ions start in high spin, all parallel. The searches for lower electronic states keep that order, and no Hubbard U is used. For this record DFT relaxed all but the 18 held atoms of the slab's 72 (Mn₂₄Cl₄₈), in a periodic cell of 13.15 by 13.15 Å at 66° (1.58 nm²) that is 27.5 Å high.", "dft": "Plane-wave PAW DFT in our DFT code, with a cutoff of 570 eV (around which the plane waves fade out), the Γ point alone, Gaussian smearing of 0.02 eV and a dipole correction. Each gas is one molecule in a box, at the same cutoff. Structures were converged on r²SCAN+rVV10's own forces, to 0.03 eV/Å unless a doubt says otherwise, by our optimiser, in which a learned potential only chooses the next point. Each energy is then a single point with a search for lower electronic states, magnetic ones included. The values in HSE06-D3(BJ), rev-vdW-DF2, RPBE and ωB97M-V are such single points on r²SCAN+rVV10's structures, and not those methods' own minima or saddles. RPBE has no dispersion term, so can put a state that dispersion binds, as it does a large adsorbed molecule, far too high.", "search": "Each changed surface was searched with the potential PET-MAD-S 1.6, learned from r²SCAN without spin, with D3(BJ) added, in 144 to 480 relaxations from random starts, short hot dynamics, ligands placed anew and hops of anions. That potential was shown Mg in place of Mn. The lowest forms were then annealed and ranked again by a second learned potential, for further starts. Only forms in which every ligand is whole and bonded to the reacting atom, and no other metal atom has moved by over 1.6 Å, were counted. Those counts include a deeper search, from new starts and with more moves of anions, for the surface without its Mn atom and 2 Cl. The vacancy was also searched without the limit on moves, which gained 0.1 eV at most. Molecules' shapes and spins were searched with the learned potential OrbMol-v2. DFT relaxed the lowest one or few of each, and its own lowest is given. A lower form may exist.", "crystal": "The bulk crystal is MnCl₂ in the space group R-3m, relaxed in r²SCAN+rVV10, with a 7×7×7 mesh of k-points. It starts as a ferromagnet, and its largest moment in μB ends at 4.6 in HSE06-D3(BJ), 4.6 in RPBE, 4.5 in rev-vdW-DF2, 4.6 in r²SCAN+rVV10 and 4.6 in ωB97M-V."}, "known_errors": ["This sort of step hasn't been checked against measurements on surfaces.", "A search with twice the effort and another seed led DFT to a form of one of the changed surfaces over 0.1 eV lower in 11 of 46 repeated cases (by up to 1.33 eV). Those repeats were made without any deeper search. On halides, slabs with 1.5 to 2.1 times the atoms changed 12 cases' energies by 0.076 eV on average (2.1% of their mean size), and by at most 0.22. VASP, on the same structures and where it found the same total moments, changed 26 cases' energies by 0.035 eV on average (1.3% of their mean size), and by at most 0.18. A finer k-mesh changed 24 cases' energies by 0.007 eV on average (0.2% of their mean size), and by at most 0.08.", "With two or more ligands on the atom, one search alone can miss a far lower form. ", "Molecules and crystals passed our check of the changes between like cases, against measured or tabulated enthalpies, which include the vibrations that these energies lack. r²SCAN+rVV10's mean errors, with their shares of the enthalpies' mean size, were 0.17 eV (5%) for 19 sublimations of halides, 0.10 eV (9%) for 13 gaseous dimers and adducts, 0.31 eV (33%) for 9 gas reactions that each exchange two to four F for Cl (half of it from InF₃ alone) and 0.33 eV (35%) for 4 reactions that form gaseous acetylacetonates. In the first two groups its values mostly lie above the enthalpies. On r²SCAN+rVV10's structures the four shares were 4, 8, 50 and 52% in HSE06-D3(BJ); 11, 10, 39 and 46% in rev-vdW-DF2; 43, 42, 41 and 53% in RPBE; 4, 5, 35 and 24% in ωB97M-V.", "Energies are electronic ones, extrapolated to no smearing, with no zero-point, thermal or entropy terms and no spin–orbit coupling. They hold for this slab and coverage, and the slab's size wasn't varied for this case.", "These are differences between minima. No barrier was calculated, nor any decomposition of the ligands, and each gas is the one written molecule, though some would condense or form larger ones."], "values": [{"quantity": "energy to take up the last ligand", "definition": "[the starting surface] + CNCH₃ → [the surface with 1 CNCH₃ on its Mn atom]", "eV": {"r²SCAN+rVV10": -0.93, "HSE06-D3(BJ)": -0.9, "rev-vdW-DF2": -0.9, "RPBE": -0.52, "ωB97M-V": -0.86}, "agreement": "The 4 methods with dispersion agree on the sign, and span 0.07 eV, or 8% of r²SCAN+rVV10's value. RPBE, without dispersion, has the same sign as r²SCAN+rVV10."}, {"quantity": "energy for the atom to leave with its ligands", "definition": "[the surface with 1 CNCH₃ on its Mn atom] → [the surface without its Mn atom and 2 Cl] + MnCl₂(CNCH₃)", "eV": {"r²SCAN+rVV10": 2.75, "HSE06-D3(BJ)": 2.96, "rev-vdW-DF2": 2.26, "RPBE": 0.82, "ωB97M-V": 3.01}, "agreement": "The 4 methods with dispersion agree on the sign, and span 0.75 eV, or 27% of r²SCAN+rVV10's value. RPBE, without dispersion, has the same sign as r²SCAN+rVV10."}, {"quantity": "energy for the atom to leave as its plain halide", "definition": "[the starting surface] → [the surface without its Mn atom and 2 Cl] + MnCl₂", "eV": {"r²SCAN+rVV10": 2.81, "HSE06-D3(BJ)": 3.01, "rev-vdW-DF2": 2.31, "RPBE": 1.07, "ωB97M-V": 3.09}, "agreement": "The 4 methods with dispersion agree on the sign, and span 0.78 eV, or 28% of r²SCAN+rVV10's value. RPBE, without dispersion, has the same sign as r²SCAN+rVV10."}, {"quantity": "energy of the whole removal from this site", "definition": "[the starting surface] + CNCH₃ → [the surface without its Mn atom and 2 Cl] + MnCl₂(CNCH₃)", "eV": {"r²SCAN+rVV10": 1.81, "HSE06-D3(BJ)": 2.06, "rev-vdW-DF2": 1.36, "RPBE": 0.3, "ωB97M-V": 2.16}, "agreement": "The 4 methods with dispersion agree on the sign, and span 0.80 eV, or 44% of r²SCAN+rVV10's value. RPBE, without dispersion, has the same sign as r²SCAN+rVV10."}, {"quantity": "energy of the whole removal from the bulk crystal", "definition": "[one Mn atom's share of the bulk crystal] + CNCH₃ → MnCl₂(CNCH₃)", "eV": {"r²SCAN+rVV10": 1.29, "HSE06-D3(BJ)": 1.46, "rev-vdW-DF2": 0.95, "RPBE": 0.09, "ωB97M-V": 1.54}, "agreement": "The 4 methods with dispersion agree on the sign, and span 0.59 eV, or 46% of r²SCAN+rVV10's value. RPBE, without dispersion, has the same sign as r²SCAN+rVV10."}], "states": {"about": "All of these are r²SCAN+rVV10's, unless a key names another method. An atom's number is its place in the cell, and a bonded neighbour is any atom within about 1.3 times the sum of the covalent radii. Atoms' moments are Hirshfeld's. A slab's gap and edges are those of the whole thin slab at its k-points, surface states and underside included, so they aren't the material's own. Where a molecule has no bound empty level, its LUMO is a state of its box. The dipole is the whole cell's, and is positive where its positive end is on top. Numbers differ from state to state. Positions are those of the reacting atom, its ligands and their bonded neighbours, or of the atoms around a vacancy, with the vacuum along +z.", "each": [{"state": "the starting surface", "formula": "Mn₂₄Cl₄₈", "bonded_neighbours_Å": {"Mn10": "Cl62 2.41, Cl61 2.41, Cl28 2.46, Cl59 2.59, Cl60 2.59"}, "bonds_that_tie_it_to_the_surface_Å": {"Mn10": [2.41, 2.41, 2.46, 2.59, 2.59]}, "bader_charges_e": {"Mn10": 1.41}, "moments_muB": {"cell": 120.0, "Mn10": 4.63, "sizes on the other Mn": "4.61 to 4.63"}, "gap_eV": {"r²SCAN+rVV10": 2.5, "HSE06-D3(BJ)": 4.2}, "band_edges_from_the_vacuum_eV": {"r²SCAN+rVV10": {"highest_filled": -6.2, "lowest_empty": -3.71}, "HSE06-D3(BJ)": {"highest_filled": -7.09, "lowest_empty": -2.89}}, "dipole_e_Å": 0.0, "positions_Å": "Mn10 12.88 0.41 13.81; Cl28 13.06 0.14 11.37; Cl59 15.41 -0.12 13.95; Cl60 12.34 -2.12 13.95; Cl61 13.61 2.65 14.31; Cl62 10.54 0.65 14.31"}, {"state": "the surface with 1 CNCH₃ on its Mn atom", "formula": "Mn₂₄C₂H₃NCl₄₈", "other_starts_relaxed_by_dft_lie_higher_by_eV": [0.05], "bonded_neighbours_Å": {"Mn10": "C73 2.21, Cl62 2.43, Cl61 2.43, Cl28 2.58"}, "bonds_that_tie_it_to_the_surface_Å": {"Mn10": [2.43, 2.43, 2.58]}, "ligands'_bonds_to_metal_atoms_Å": ["CNCH₃: C73–Mn10 2.21"], "rise_from_its_starting_place_Å": 0.38, "bader_charges_e": {"Mn10": 1.43, "C73": 0.88, "sum over the ligands": 0.06}, "moments_muB": {"cell": 120.0, "Mn10": 4.59, "sizes on the other Mn": "4.60 to 4.63"}, "gap_eV": {"r²SCAN+rVV10": 2.51, "HSE06-D3(BJ)": 4.22}, "band_edges_from_the_vacuum_eV": {"r²SCAN+rVV10": {"highest_filled": -5.49, "lowest_empty": -2.98}, "HSE06-D3(BJ)": {"highest_filled": -6.38, "lowest_empty": -2.16}}, "dipole_e_Å": 0.62, "positions_Å": "Mn10 12.93 0.32 14.19; Cl28 13.07 0.12 11.63; Cl61 13.68 2.63 14.35; Cl62 10.53 0.57 14.36; C73 13.55 -0.61 16.09; N74 14.09 -1.43 16.71; C75 14.81 -2.52 17.25; H76 15.84 -2.47 16.90; H77 14.79 -2.47 18.34; H78 14.35 -3.45 16.91"}, {"state": "CNCH₃", "formula": "C₂H₃N", "bader_charges_e": {"C1": 0.94}}, {"state": "the surface without its Mn atom and 2 Cl", "formula": "Mn₂₃Cl₄₆", "bonded_neighbours_Å": {"Cl27": "Mn22 2.41, Mn23 2.41", "Cl58": "Mn21 2.30, Mn22 2.53", "Cl59": "Mn14 2.30, Mn23 2.53", "Mn22": "Cl27 2.41, Cl58 2.53, Cl52 2.53, Cl57 2.61, Cl48 2.61, Cl46 2.66", "Mn23": "Cl27 2.41, Cl59 2.53, Cl52 2.53, Cl44 2.61, Cl55 2.61, Cl50 2.66", "Mn21": "Cl58 2.30, Cl63 2.35, Cl57 2.43, Cl56 2.44", "Mn14": "Cl59 2.30, Cl60 2.35, Cl44 2.43, Cl45 2.44"}, "moments_muB": {"cell": 115.0, "sizes on the other Mn": "4.60 to 4.63"}, "gap_eV": {"r²SCAN+rVV10": 2.47, "HSE06-D3(BJ)": 4.17}, "dipole_e_Å": 0.17, "positions_Å": "Mn14 9.83 -2.12 13.86; Mn21 16.43 2.19 13.86; Mn22 15.44 -0.28 11.58; Mn23 12.49 -2.21 11.58; Cl27 13.07 0.13 11.41; Cl58 15.49 0.10 14.08; Cl59 12.12 -2.10 14.08"}, {"state": "MnCl₂(CNCH₃)", "formula": "MnC₂H₃NCl₂", "bonded_neighbours_Å": {"Mn1": "C4 2.17, Cl2 2.21, Cl3 2.21"}, "bader_charges_e": {"Mn1": 1.34, "Cl2": -0.7, "Cl3": -0.7, "C4": 0.87}, "moments_muB": {"molecule": 5.0, "Mn1": 4.56, "Cl2": 0.16, "Cl3": 0.16}, "homo_lumo_gap_eV": {"r²SCAN+rVV10": 2.52, "HSE06-D3(BJ)": 4.08}, "positions_Å": "Mn1 7.96 9.20 8.55; Cl2 6.18 8.24 7.66; Cl3 8.48 10.86 9.91; C4 9.78 8.23 7.88; N5 10.77 7.74 7.54; C6 11.98 7.14 7.13; H7 12.02 6.12 7.51; H8 12.03 7.13 6.04; H9 12.82 7.71 7.53"}, {"state": "MnCl₂", "formula": "MnCl₂", "bonded_neighbours_Å": {"Mn1": "Cl2 2.16, Cl3 2.16"}, "bader_charges_e": {"Mn1": 1.31, "Cl3": -0.66}, "moments_muB": {"molecule": 5.0, "Mn1": 4.75, "Cl2": 0.13, "Cl3": 0.13}}]}, "run_times": ["r²SCAN+rVV10 relaxation in our DFT code, with the learned potential PET-MAD choosing the steps, 5 runs (69 to 78 atoms): 179 to 414 s each on 16 vCPUs (AMD EPYC).", "r²SCAN+rVV10 single point in our DFT code, with a search for lower electronic states, 5 runs (69 to 78 atoms): 123 to 362 s each on 16 vCPUs (AMD EPYC, Intel Xeon).", "search for low forms with the learned potential PET-MAD and D3(BJ), 5 runs (69 to 78 atoms): 584 to 1,474 s each on 16 vCPUs (AMD EPYC, Intel Xeon).", "search for low forms with the learned potential PET-MAD and D3(BJ) (72 atoms): 858 s on 32 vCPUs (AMD EPYC).", "rev-vdW-DF2 single point in our DFT code, with a search for lower electronic states, 4 runs (69 to 78 atoms): 45 to 206 s each on 16 vCPUs (AMD EPYC, Intel Xeon).", "RPBE single point in our DFT code, with a search for lower electronic states, 4 runs (69 to 78 atoms): 33 to 189 s each on 16 vCPUs (AMD EPYC, Intel Xeon).", "HSE06-D3(BJ) single point in our DFT code, with a search for lower electronic states, 3 runs (69 to 72 atoms): 20 to 24 s each on one H200.", "ωB97M-V single point in our DFT code, with a search for lower electronic states, 2 runs (69 to 72 atoms): 53 to 66 s each on one H200.", "anneals by molecular dynamics, and relaxations with a learned potential, and not DFT, 3 runs (69 to 78 atoms): 101 to 120 s each on one shared H100.", "HSE06-D3(BJ) single point in our DFT code, with a search for lower electronic states (78 atoms): 23 s on one H100.", "ωB97M-V single point in our DFT code, with a search for lower electronic states, 2 runs (69 to 78 atoms): 50 to 72 s each on one H100.", "search for a molecule's low forms with the learned potential OrbMol-v2, 3 runs (3 to 9 atoms): 17 to 31 s each on 8 vCPUs (AMD EPYC).", "r²SCAN+rVV10 relaxation of a molecule in our DFT code, with the learned potential OrbMol-v2 choosing the steps, 3 runs (3 to 9 atoms): 23 to 121 s each on 16 vCPUs (AMD EPYC).", "r²SCAN+rVV10 single point of a molecule in our DFT code, with a search for lower electronic states, 2 runs (3 to 6 atoms): 38 to 61 s each on 8 vCPUs (AMD EPYC).", "rev-vdW-DF2 single point of a molecule in our DFT code, with a search for lower electronic states, 2 runs (3 to 6 atoms): 28 to 35 s each on 8 vCPUs (AMD EPYC).", "RPBE single point of a molecule in our DFT code, with a search for lower electronic states, 2 runs (3 to 6 atoms): 14 to 20 s each on 8 vCPUs (AMD EPYC).", "HSE06-D3(BJ) single point of a molecule in our DFT code, with a search for lower electronic states (6 atoms): 60 s on 8 vCPUs (AMD EPYC).", "a run of our DFT code that needed more memory (6 atoms): 106 s on 8 vCPUs (AMD EPYC).", "ωB97M-V single point of a molecule in our DFT code, with a search for lower electronic states (6 atoms): 123 s on 16 vCPUs (AMD EPYC).", "r²SCAN+rVV10 single point of a molecule in our DFT code, with a search for lower electronic states (9 atoms): 138 s on 16 vCPUs (Intel Xeon).", "rev-vdW-DF2 single point of a molecule in our DFT code, with a search for lower electronic states (9 atoms): 92 s on 16 vCPUs (Intel Xeon).", "RPBE single point of a molecule in our DFT code, with a search for lower electronic states (9 atoms): 45 s on 16 vCPUs (Intel Xeon Platinum 8488C).", "HSE06-D3(BJ) single point of a molecule in our DFT code, with a search for lower electronic states (9 atoms): 14 s on one H100.", "ωB97M-V single point of a molecule in our DFT code, with a search for lower electronic states (9 atoms): 26 s on one H100.", "HSE06-D3(BJ) single point of a molecule in our DFT code, with a search for lower electronic states (3 atoms): 15 s on one H200.", "ωB97M-V single point of a molecule in our DFT code, with a search for lower electronic states (3 atoms): 23 s on one H200.", "r²SCAN+rVV10 single point of the bulk crystal in our DFT code, with a search for lower electronic states (3 atoms): 7 s on 16 vCPUs (AMD EPYC).", "rev-vdW-DF2 single point of the bulk crystal in our DFT code, with a search for lower electronic states (3 atoms): 6 s on 16 vCPUs (AMD EPYC).", "RPBE single point of the bulk crystal in our DFT code, with a search for lower electronic states (3 atoms): 6 s on 16 vCPUs (AMD EPYC).", "HSE06-D3(BJ) single point of the bulk crystal in our DFT code, with a search for lower electronic states (3 atoms): 14 s on one H100.", "ωB97M-V single point of the bulk crystal in our DFT code, with a search for lower electronic states (3 atoms): 23 s on one H200."]}